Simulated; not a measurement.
{"formula": "K2CaV2O7", "space_group": "P-1", "property": "infrared spectrum", "method": {"name": "r²SCAN, from the harmonic vibrations at Γ and the Born charges", "program": "dft", "known_error": "In our tests of r²SCAN on 200 measured infrared and Raman lines of 41 crystals, half of the frequencies were within 1.6% and nine in ten within 7%, soft ones worst, but no intensity was compared with a measurement."}, "notes": ["By symmetry, the optical modes are 36Ag, seen in Raman spectra alone; and 33Au, seen in infrared spectra alone.", "Only a few kinds of bond are examined in naming a mode's motion, so it may also stretch others.", "The lines are at their harmonic, transverse frequencies. Stability away from Γ wasn't calculated. Intensities are areas, averaged over directions and for a mole of the formula as it's written. A relative one has the largest as 100, and is null where symmetry forbids the line. Only the main shares of the kinetic energy are given.", "The remaining notes are on the crystal's structure and ground state.", "In a chromate or an alkali metal's vanadate, the gap in r²SCAN can be too wide, as four were by 15 to 23% in our tests."], "caution": "Some of these results are doubtful; see the notes after them.", "values": {"infrared_active_lines": 33, "strongest_line_cm-1": 769, "its_intensity_km_per_mol": 1889, "total_intensity_km_per_mol": 7949, "highest_polar_longitudinal_frequency_cm-1": 983, "lines": [{"frequency_cm-1": 67, "symmetry": "Ag", "relative_intensity": null, "raman_active": true, "kinetic_energy": "O 52%, K 28%, V 18%"}, {"frequency_cm-1": 68, "symmetry": "Au", "relative_intensity": 0, "raman_active": false, "kinetic_energy": "K 76%, O 18%"}, {"frequency_cm-1": 70, "symmetry": "Ag", "relative_intensity": null, "raman_active": true, "kinetic_energy": "O 47%, K 38%"}, {"frequency_cm-1": 78, "symmetry": "Ag", "relative_intensity": null, "raman_active": true, "kinetic_energy": "K 44%, O 29%, V 25%"}, {"frequency_cm-1": 87, "symmetry": "Ag", "relative_intensity": null, "raman_active": true, "kinetic_energy": "K 48%, O 33%"}, {"frequency_cm-1": 89, "symmetry": "Au", "relative_intensity": 0, "raman_active": false, "kinetic_energy": "O 56%, K 27%"}, {"frequency_cm-1": 90, "symmetry": "Ag", "relative_intensity": null, "raman_active": true, "kinetic_energy": "O 59%, V 19%"}, {"frequency_cm-1": 99, "symmetry": "Au", "relative_intensity": 2, "raman_active": false, "kinetic_energy": "O 55%, K 25%, V 16%"}, {"frequency_cm-1": 102, "symmetry": "Au", "relative_intensity": 3, "raman_active": false, "kinetic_energy": "K 63%, O 31%"}, {"frequency_cm-1": 103, "symmetry": "Ag", "relative_intensity": null, "raman_active": true, "kinetic_energy": "O 36%, K 28%, V 24%"}, {"frequency_cm-1": 108, "symmetry": "Ag", "relative_intensity": null, "raman_active": true, "kinetic_energy": "K 50%, O 31%"}, {"frequency_cm-1": 118, "symmetry": "Ag", "relative_intensity": null, "raman_active": true, "kinetic_energy": "K 57%, O 28%"}, {"frequency_cm-1": 120, "symmetry": "Ag", "relative_intensity": null, "raman_active": true, "kinetic_energy": "K 55%, O 24%, V 16%"}, {"frequency_cm-1": 122, "symmetry": "Au", "relative_intensity": 4, "raman_active": false, "kinetic_energy": "K 44%, O 39%"}, {"frequency_cm-1": 130, "symmetry": "Au", "relative_intensity": 0, "raman_active": false, "kinetic_energy": "O 59%, K 22%, V 18%", "motion": "turns V₂O₇ groups"}, {"frequency_cm-1": 139, "symmetry": "Ag", "relative_intensity": null, "raman_active": true, "kinetic_energy": "O 47%, K 46%"}, {"frequency_cm-1": 141, "symmetry": "Au", "relative_intensity": 1, "raman_active": false, "kinetic_energy": "O 48%, K 39%"}, {"frequency_cm-1": 145, "symmetry": "Ag", "relative_intensity": null, "raman_active": true, "kinetic_energy": "O 46%, V 25%, K 20%"}, {"frequency_cm-1": 147, "symmetry": "Au", "relative_intensity": 0, "raman_active": false, "kinetic_energy": "O 45%, K 42%"}, {"frequency_cm-1": 150, "symmetry": "Au", "relative_intensity": 1, "raman_active": false, "kinetic_energy": "K 59%, O 33%"}, {"frequency_cm-1": 157, "symmetry": "Au", "relative_intensity": 6, "raman_active": false, "kinetic_energy": "K 64%, O 23%"}, {"frequency_cm-1": 160, "symmetry": "Ag", "relative_intensity": null, "raman_active": true, "kinetic_energy": "O 55%, K 16%, Ca 16%"}, {"frequency_cm-1": 163, "symmetry": "Ag", "relative_intensity": null, "raman_active": true, "kinetic_energy": "K 51%, O 35%"}, {"frequency_cm-1": 166, "symmetry": "Ag", "relative_intensity": null, "raman_active": true, "kinetic_energy": "K 47%, O 38%"}, {"frequency_cm-1": 174, "symmetry": "Au", "relative_intensity": 2, "raman_active": false, "kinetic_energy": "O 49%, K 39%"}, {"frequency_cm-1": 176, "symmetry": "Ag", "relative_intensity": null, "raman_active": true, "kinetic_energy": "K 47%, O 40%"}, {"frequency_cm-1": 181, "symmetry": "Au", "relative_intensity": 1, "raman_active": false, "kinetic_energy": "O 66%, K 18%"}, {"frequency_cm-1": 208, "symmetry": "Au", "relative_intensity": 8, "raman_active": false, "kinetic_energy": "Ca 58%, O 23%, V 16%"}, {"frequency_cm-1": 220, "symmetry": "Ag", "relative_intensity": null, "raman_active": true, "kinetic_energy": "Ca 57%, O 28%"}, {"frequency_cm-1": 223, "symmetry": "Au", "relative_intensity": 3, "raman_active": false, "kinetic_energy": "O 68%, Ca 24%", "motion": "bends V₂O₇ groups"}, {"frequency_cm-1": 233, "symmetry": "Ag", "relative_intensity": null, "raman_active": true, "kinetic_energy": "O 53%, Ca 43%"}, {"frequency_cm-1": 245, "symmetry": "Au", "relative_intensity": 14, "raman_active": false, "kinetic_energy": "O 51%, Ca 36%"}, {"frequency_cm-1": 247, "symmetry": "Ag", "relative_intensity": null, "raman_active": true, "kinetic_energy": "Ca 49%, O 38%"}, {"frequency_cm-1": 252, "symmetry": "Ag", "relative_intensity": null, "raman_active": true, "kinetic_energy": "O 82%", "motion": "bends V₂O₇ groups"}, {"frequency_cm-1": 256, "symmetry": "Au", "relative_intensity": 4, "raman_active": false, "kinetic_energy": "O 54%, Ca 24%, V 20%", "motion": "bends V₂O₇ groups"}, {"frequency_cm-1": 268, "symmetry": "Au", "relative_intensity": 13, "raman_active": false, "kinetic_energy": "Ca 50%, O 38%"}, {"frequency_cm-1": 269, "symmetry": "Ag", "relative_intensity": null, "raman_active": true, "kinetic_energy": "O 59%, Ca 20%, V 20%", "motion": "bends V₂O₇ groups"}, {"frequency_cm-1": 272, "symmetry": "Ag", "relative_intensity": null, "raman_active": true, "kinetic_energy": "O 63%, Ca 26%", "motion": "bends V₂O₇ groups"}, {"frequency_cm-1": 285, "symmetry": "Au", "relative_intensity": 2, "raman_active": false, "kinetic_energy": "O 72%, V 15%", "motion": "bends V₂O₇ groups"}, {"frequency_cm-1": 331, "symmetry": "Au", "relative_intensity": 0, "raman_active": false, "kinetic_energy": "O 83%, V 16%", "motion": "bends V₂O₇ groups"}, {"frequency_cm-1": 335, "symmetry": "Ag", "relative_intensity": null, "raman_active": true, "kinetic_energy": "O 95%", "motion": "bends V₂O₇ groups"}, {"frequency_cm-1": 339, "symmetry": "Au", "relative_intensity": 0, "raman_active": false, "kinetic_energy": "O 95%", "motion": "bends V₂O₇ groups"}, {"frequency_cm-1": 352, "symmetry": "Ag", "relative_intensity": null, "raman_active": true, "kinetic_energy": "O 87%", "motion": "bends V₂O₇ groups"}, {"frequency_cm-1": 360, "symmetry": "Ag", "relative_intensity": null, "raman_active": true, "kinetic_energy": "O 89%", "motion": "bends V₂O₇ groups"}, {"frequency_cm-1": 362, "symmetry": "Au", "relative_intensity": 4, "raman_active": false, "kinetic_energy": "O 84%", "motion": "bends V₂O₇ groups"}, {"frequency_cm-1": 368, "symmetry": "Au", "relative_intensity": 3, "raman_active": false, "kinetic_energy": "O 87%", "motion": "bends V₂O₇ groups"}, {"frequency_cm-1": 373, "symmetry": "Au", "relative_intensity": 10, "raman_active": false, "kinetic_energy": "O 79%, V 16%", "motion": "bends V₂O₇ groups"}, {"frequency_cm-1": 378, "symmetry": "Ag", "relative_intensity": null, "raman_active": true, "kinetic_energy": "O 82%, V 16%", "motion": "bends V₂O₇ groups"}, {"frequency_cm-1": 378, "symmetry": "Au", "relative_intensity": 0, "raman_active": false, "kinetic_energy": "O 85%", "motion": "bends V₂O₇ groups"}, {"frequency_cm-1": 380, "symmetry": "Ag", "relative_intensity": null, "raman_active": true, "kinetic_energy": "O 85%", "motion": "bends V₂O₇ groups"}, {"frequency_cm-1": 382, "symmetry": "Ag", "relative_intensity": null, "raman_active": true, "kinetic_energy": "O 86%", "motion": "bends V₂O₇ groups"}, {"frequency_cm-1": 398, "symmetry": "Au", "relative_intensity": 2, "raman_active": false, "kinetic_energy": "O 84%, V 15%", "motion": "bends V₂O₇ groups"}, {"frequency_cm-1": 401, "symmetry": "Ag", "relative_intensity": null, "raman_active": true, "kinetic_energy": "O 81%", "motion": "bends V₂O₇ groups"}, {"frequency_cm-1": 521, "symmetry": "Au", "relative_intensity": 1, "raman_active": false, "kinetic_energy": "V 54%, O 46%", "motion": "stretches V–O symmetrically"}, {"frequency_cm-1": 528, "symmetry": "Ag", "relative_intensity": null, "raman_active": true, "kinetic_energy": "V 55%, O 44%", "motion": "stretches V–O symmetrically"}, {"frequency_cm-1": 769, "symmetry": "Au", "relative_intensity": 100, "raman_active": false, "kinetic_energy": "O 75%, V 25%", "motion": "stretches V–O"}, {"frequency_cm-1": 796, "symmetry": "Ag", "relative_intensity": null, "raman_active": true, "kinetic_energy": "O 76%, V 24%", "motion": "stretches V–O"}, {"frequency_cm-1": 820, "symmetry": "Au", "relative_intensity": 72, "raman_active": false, "kinetic_energy": "O 68%, V 32%", "motion": "stretches V–O antisymmetrically"}, {"frequency_cm-1": 835, "symmetry": "Ag", "relative_intensity": null, "raman_active": true, "kinetic_energy": "O 64%, V 36%", "motion": "stretches V–O antisymmetrically"}, {"frequency_cm-1": 840, "symmetry": "Au", "relative_intensity": 49, "raman_active": false, "kinetic_energy": "O 64%, V 36%", "motion": "stretches V–O antisymmetrically"}, {"frequency_cm-1": 845, "symmetry": "Ag", "relative_intensity": null, "raman_active": true, "kinetic_energy": "O 68%, V 31%", "motion": "stretches V–O antisymmetrically"}, {"frequency_cm-1": 877, "symmetry": "Au", "relative_intensity": 90, "raman_active": false, "kinetic_energy": "O 71%, V 28%", "motion": "stretches V–O antisymmetrically"}, {"frequency_cm-1": 886, "symmetry": "Ag", "relative_intensity": null, "raman_active": true, "kinetic_energy": "O 67%, V 33%", "motion": "stretches V–O antisymmetrically"}, {"frequency_cm-1": 908, "symmetry": "Au", "relative_intensity": 11, "raman_active": false, "kinetic_energy": "O 86%", "motion": "stretches V–O"}, {"frequency_cm-1": 909, "symmetry": "Ag", "relative_intensity": null, "raman_active": true, "kinetic_energy": "O 84%, V 16%", "motion": "stretches V–O antisymmetrically"}, {"frequency_cm-1": 913, "symmetry": "Ag", "relative_intensity": null, "raman_active": true, "kinetic_energy": "O 79%, V 21%", "motion": "stretches V–O"}, {"frequency_cm-1": 920, "symmetry": "Au", "relative_intensity": 5, "raman_active": false, "kinetic_energy": "O 91%", "motion": "stretches V–O"}, {"frequency_cm-1": 927, "symmetry": "Ag", "relative_intensity": null, "raman_active": true, "kinetic_energy": "O 89%", "motion": "stretches V–O"}, {"frequency_cm-1": 955, "symmetry": "Au", "relative_intensity": 5, "raman_active": false, "kinetic_energy": "O 73%, V 27%", "motion": "stretches V–O"}]}, "structure": {"cell": {"a": 5.799, "b": 7.148, "c": 10.433, "alpha": 99.64, "beta": 105.84, "gamma": 106.34}, "sites": [["K", "2i", 0.0775, 0.2225, 0.448], ["K", "2i", 0.3701, 0.109, 0.2112], ["Ca", "2i", 0.2792, 0.2718, 0.858], ["V", "2i", 0.1253, 0.7172, 0.8966], ["V", "2i", 0.2985, 0.7003, 0.3602], ["O", "2i", 0.0248, 0.7535, 0.0309], ["O", "2i", 0.0984, 0.8343, 0.3336], ["O", "2i", 0.1356, 0.442, 0.2535], ["O", "2i", 0.2211, 0.9373, 0.8557], ["O", "2i", 0.3724, 0.6859, 0.5232], ["O", "2i", 0.3732, 0.6266, 0.9287], ["O", "2i", 0.4379, 0.1969, 0.679]], "relaxed_in": "r²SCAN", "starting_structure": "a calculated one from the Materials Cloud three-dimensional crystals database, as copied in the data set Massive Atomic Diversity"}, "ground_state": {"method": "r²SCAN", "program": "dft", "energy_above_hull_meV_per_atom": 0, "magnetic_order": "none"}, "notes_on_the_results": {"notes": ["The second strongest line, at 877 cm⁻¹, is 90% as strong as the strongest, so a small error could make them change places.", "The Born charges, as means over directions and each element's atoms, are 1.22 for K, 2.80 for Ca, 3.48 for V and −1.74 for O. A line's dipole needn't follow from the mean Born charges, since their principal values run from −4.55 to −0.54 for O."]}, "run_times": {"this_property": ["r²SCAN DFPT Γ-point phonons, permittivity and Born charges with their ground state (24 atoms, 24 k-points, further k-points of its own for the field's response): 1.8 min on 16 vCPUs (Intel Xeon)."]}}